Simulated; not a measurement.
{"formula": "TiV7O12", "space_group": "P1", "property": "piezoelectric response", "method": {"name": "r²SCAN+U (U = 1.4 eV on Ti and 1 eV on V), from the Berry phases and stresses of strained cells, the Born charges and the vibrations at Γ, at 0 K, with those charges from Berry phases, and with the electronic permittivity in HSE06, in its magnetic order", "program": "dft", "known_error": "In our tests of r²SCAN on three crystals like wurtzite, d₃₃ was 2 to 20% from the measured one, and a soft crystal's coefficients, or those whose electrons' and atoms' parts largely cancel, can be much further off; none of those tests was on a magnet."}, "notes": ["Perturbation theory here doesn't take r²SCAN with spin, so the electronic permittivity, on which k² and g rest in part, is HSE06's. In our tests HSE06's electronic permittivity was 5% below the measured one in MnO, and 7 to 25% below PBEsol+U's in four oxides.", "The coefficients are the independent ones of one domain, in Voigt's notation, with x along a and y in the plane of a and b. e is for a held strain, and d for a free crystal. Both change sign in the inverted crystal.", "The remaining notes are on the crystal's structure and ground state.", "In our tests on oxides, the gap in r²SCAN with a U missed measured ones by 0.5 eV on average, and was about as often too wide as too narrow.", "r²SCAN+U can choose the wrong magnetic order, or give one to a crystal that really has none."], "caution": "The crystal's structure or ground state is in some doubt; see the notes after the results.", "structure": {"cell": {"a": 5.021, "b": 5.482, "c": 7.461, "alpha": 96.56, "beta": 90, "gamma": 89.73}, "sites": [["Ti", "1a", -0.0074, 0.0037, -0.0022], ["V", "1a", -0.0054, 0.4114, 0.2979], ["V", "1a", 0.4973, 0.5171, 0.4896], ["V", "1a", 0.4956, 0.9069, 0.7904], ["V", "1a", 0.4953, 0.5067, 0.9921], ["V", "1a", 0.501, 0.9005, 0.3005], ["V", "1a", 0.9962, 0.0157, 0.4921], ["V", "1a", 0.9969, 0.4061, 0.7929], ["O", "1a", 0.1491, 0.3611, 0.5505], ["O", "1a", 0.1451, 0.0566, 0.2317], ["O", "1a", 0.1806, 0.7122, 0.8986], ["O", "1a", 0.3058, 0.2001, 0.8969], ["O", "1a", 0.3403, 0.8668, 0.5503], ["O", "1a", 0.3396, 0.5507, 0.2338], ["O", "1a", 0.6445, 0.5582, 0.7438], ["O", "1a", 0.6611, 0.8626, 0.043], ["O", "1a", 0.6918, 0.2111, 0.3935], ["O", "1a", 0.8144, 0.7117, 0.3956], ["O", "1a", 0.8499, 0.0586, 0.7451], ["O", "1a", 0.843, 0.3559, 0.0405]], "relaxed_in": "r²SCAN+U (U = 1.4 eV on Ti and 1 eV on V)", "starting_structure": "a guess, made by putting other elements into another crystal's structure, and relaxing or resizing it with learned potentials"}, "values": {"largest_longitudinal_e_C_per_m2": 1.33, "largest_longitudinal_d_pC_per_N": 6.1, "largest_shear_d_pC_per_N": 14.2, "size_of_hydrostatic_d_pC_per_N": 2.2, "largest_longitudinal_g_mV_m_per_N": 28.0, "largest_thickness_coupling_k2_percent": 1.9, "largest_shear_thickness_coupling_k2_percent": 4.9, "largest_clamped_film_e31f_C_per_m2": 1.31, "largest_harvesting_figure_GPa": 6.3, "e_C_per_m2": {"e11": 0.31, "e12": -0.28, "e13": 0.25, "e14": -0.11, "e15": 0.28, "e16": -0.57, "e21": -0.53, "e22": -0.64, "e23": -0.05, "e24": -0.05, "e25": 1.06, "e26": 0.59, "e31": -0.05, "e32": -0.02, "e33": 0.78, "e34": 0.23, "e35": 0.21, "e36": 0.04}, "d_pC_per_N": {"d11": 1.6, "d12": -1.8, "d13": 0.8, "d14": -1.0, "d15": 2.9, "d16": -5.1, "d21": -1.1, "d22": -1.9, "d23": 1.3, "d24": -0.6, "d25": 13.4, "d26": 6.7, "d31": -1.0, "d32": -0.9, "d33": 3.0, "d34": 2.9, "d35": 2.7, "d36": 0.7}}, "ground_state": {"method": "r²SCAN+U", "program": "dft", "energy_above_hull_meV_per_atom": 2, "magnetic_order": "antiferromagnetic"}, "notes_on_the_results": {"notes": ["Elastic constants, with the atoms free and no field: C₁₁ = 324, C₁₂ = 168, C₁₃ = 144, C₂₂ = 363, C₂₃ = 145, C₃₃ = 356, C₄₄ = 85.0, C₅₅ = 84.8 and C₆₆ = 107 GPa, among others.", "The longitudinal e is largest in size along (x, y, z) = (−0.67, 0.72, 0.19), at −1.33 C/m². Of that, −0.42 comes from the electrons with the atoms held, and −0.91 from the atoms' shifts.", "A plate's most nearly longitudinal thickness vibration has a coupling k² of up to 1.9%, with the plate's normal along (x, y, z) = (−0.74, 0.62, 0.26). Along it, the static permittivity with the cell held is 27.5, and the stiffness against stretching is 345 GPa. A shear thickness vibration's k² is up to 4.9%, with the normal along (x, y, z) = (−0.12, 0.65, 0.75). Its motion is along (x, y, z) = (0.99, 0.05, 0.11), with an e of 1.00 C/m² in size and a stiffness at zero field of 85.8 GPa. The static permittivity along that normal is 25.5.", "In a film that its substrate holds in the plane, the transverse coefficient e₃₁,f, which is the charge on its faces for a stretch in the plane, is up to 1.31 C/m² in size, with the film's normal along (x, y, z) = (0.00, −0.92, 0.38). With that normal, e₃₁,f is +1.31 C/m² for a stretch along (x, y, z) = (0.70, −0.27, −0.66), against −0.77 for one across that. Of the +1.31, +0.39 comes from the electrons with the atoms held, and +0.92 from the atoms' shifts. The harvesting figure e₃₁,f²/ε is up to 6.3 GPa, with the normal along (x, y, z) = (−0.75, 0.58, 0.30), where e₃₁,f is 1.23 C/m² in size and the film's relative permittivity is 27.0.", "In size, the largest longitudinal d is 6.1 pC/N, along (x, y, z) = (−0.67, 0.69, 0.27). The largest voltage coefficient g of a plate with electrodes on its faces, which is d over the free crystal's permittivity, both along its normal, is 28.0 mV m/N, along (x, y, z) = (0.43, 0.31, 0.85). The largest shear coefficient of any cut is 14.2 pC/N in size, with the field along (x, y, z) = (0.17, 0.98, −0.10), and the shear in the plane normal to the field. The hydrostatic coefficient, which is the polarisation that an equal pressure on all sides gives, is 2.2 pC/N in size.", "For comparison, the crystal was relaxed again and calculated wholly in PBEsol, with a U of 2.4 eV on V. Its volume there is 1.1% smaller. Its gap on the k-mesh is then 0.44 eV. That gives a largest longitudinal e of 1.79 C/m² and d of 9.1 pC/N. That relaxation, and any run in PBEsol with phonons or Berry phases, count in this record's times, but not in its values.", "The remaining notes are on the crystal's structure and ground state.", "Against the structure on which the magnetic orders were first compared, the lowest one's relaxation strains the crystal by up to 1.1% and shifts atoms by up to 0.08 Å."]}, "run_times": {"this_property": ["r²SCAN+U finite-difference Γ-point phonons with their ground state (40 atoms, 112 k-points, spin-polarised): 3.9 h on 16 vCPUs (AMD EPYC).", "r²SCAN+U single point with Berry-phase polarisation, 134 runs (40 atoms, spin-polarised): from 2.3 min to 6.8 min (both of those: 175 k-points) on 16 vCPUs, summing to 9.9 h.", "HSE06 single point (40 atoms, 24 k-points, spin-polarised): 62 min on 16 vCPUs (AMD EPYC).", "HSE06 DFPT permittivity and Born charges with their ground state (40 atoms, 24 k-points, further k-points of its own for the field's response, spin-polarised): 30 min on 32 vCPUs (AMD EPYC).", "PBEsol+U single point, 4 runs (40 atoms, spin-polarised): from 20 s (36 k-points) to 74 s (128 k-points) on 16 vCPUs (AMD EPYC), summing to 3.1 min.", "PBEsol+U search for the lowest filling of the orbitals (40 atoms, 8 k-points, spin-polarised, light settings): 65 s on 16 vCPUs (AMD EPYC).", "PBEsol+U relaxation (40 atoms, 54 k-points, spin-polarised, 7 steps): 2.1 min on 16 vCPUs (AMD EPYC).", "PBEsol+U single point with band energies, 2 runs (40 atoms, 112 k-points, spin-polarised): 2.2 min (bands at 83 k-points) and 3.0 min (bands at 179 k-points) on 16 vCPUs (AMD EPYC).", "PBEsol+U DFPT Γ-point phonons, permittivity and Born charges with their ground state (40 atoms, 112 k-points, further k-points of its own for the field's response, spin-polarised): 85 min on 16 vCPUs (AMD EPYC).", "PBEsol+U single point with Berry-phase polarisation, 13 runs (40 atoms, 225 k-points, spin-polarised): 2.5 to 4.2 min each on 16 vCPUs (AMD EPYC), summing to 46 min.", "Together these used 291 vCPU-hours."]}}